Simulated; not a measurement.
{"material": "amorphous Hf₃₈Al₂₉Y₂₆Zr₇ oxide", "family": "amorphous high-κ oxides", "design": {"base": "Hf", "second": "Y", "second_percent": 26, "third": "Zr", "third_percent": 7, "fourth": "Al", "fourth_percent": 29, "nitrogen": 0}, "nominal_atomic_percent": {"Al": 10.64, "Hf": 13.94, "O": 63.3, "Y": 9.54, "Zr": 2.57}, "method": "One cell of this glass, which learned potentials quenched from the melt and DFT then relaxed. One cell's values scatter about the glass's. Springs kept the hot anions from pairing. So fast a quench leaves more disorder than a real glass has, and the composition may really crystallise or unmix. VASP then calculated the cells in r²SCAN+rVV10 at one k-point, without spin. A cell counts as relaxed if no force is over 0.15 eV/Å. A learned potential proposes how the ions follow a strain or a field, and directions in which it slides are pinned. That can leave one cell's modulus a fifth too high. The moduli are Voigt's averages, an upper bound. Neighbours are counted within 1.32 times the cation's usual distance to its three nearest anions, and their means are over the cations. The mean bond length averages each kind of bond's median. The formation energy is from the elements' crystals and molecules, whose runs had their own cutoff and k-meshes, with no correction. The electrons' responses are plain r²SCAN's. The spectrum is of independent electrons on a finer mesh, with the empty bands raised by HSE06's shift. Tauc's line is fitted where α is 30,000 to 200,000 per cm, and no gap is given where it ends well below the cells' lowest transitions. The index is at 633 nm, from ε∞ in a finite field, with that spectrum's dispersion.", "check_against_measurements": {"summary": "Against measurements on dense films and bulk glasses of oxides and oxynitrides, this method's mean error, and its root-mean-square error in a change, were: density 1% low and 5% (45 cases); Young's modulus 18% low and 21% (29 cases); index 1% high and 3% (34 cases); dielectric constant κ 3% low and 37% (76 cases); Tauc gap 13% low and 23% (31 cases, and 1 with no value). Over amorphous materials of all sorts, they were 1% high and 2% for 50 bond lengths, and 1% high and 13% for 53 coordination numbers. No formation energy or thermal conductivity was compared.", "properties": {"density": {"bar": "met", "least_change_taken_as_resolved": "12%"}, "Young's modulus": {"bar": "missed, with an error in a change of 21% (23% among films), against a bar of 11% and 64% for predicting no change", "least_change_taken_as_resolved": "26%"}, "refractive index": {"bar": "missed, with an error in a change of 4.1% among films, against a bar of 3.5% and 19% for predicting no change", "least_change_taken_as_resolved": "7%"}, "dielectric constant κ": {"bar": "missed, with an error in a change of 37% (45% among films), against a bar of 15% and 90% for predicting no change", "least_change_taken_as_resolved": "57%"}, "Tauc gap": {"bar": "missed, with an error in a change of 23%, against a bar of 9% and 39% for predicting no change", "least_change_taken_as_resolved": "26%"}, "mean bond length": {"bar": "missed, with an error in a change of 2.7% among films, against a bar of 2% and 22% for predicting no change", "least_change_taken_as_resolved": "4%"}, "mean coordination number": {"bar": "missed, with an error in a change of 13% (15% among films), against a bar of 10% and 69% for predicting no change", "least_change_taken_as_resolved": "17%"}}}, "atoms_in_the_cell": {"Al": 10, "Hf": 14, "O": 62, "Y": 10, "Zr": 2}, "density_g_per_cm3": 6.52, "youngs_modulus_gpa": 138.944, "mean_coordination": 5.917, "mean_bond_length_angstrom": 2.105, "formation_energy_ev_per_atom": -3.65, "static_dielectric_constant": 16.584, "refractive_index": 1.96, "tauc_gap_ev": 5.535, "bulk_modulus_gpa": 109.101, "shear_modulus_gpa": 53.948, "electronic_dielectric_constant": 3.743, "hse06_gap_between_levels_at_gamma_ev": 5.506, "failures": [], "structure_from_the_learned_potential": {"cubic_cell_side_angstrom": 10.727, "positions_angstrom": {"Al": [[4.459, 7.016, 7.948], [4.969, 9.741, 9.519], [9.199, 2.122, 0.033], [0.842, 0.583, 1.404], [1.435, 6.441, 1.317], [1.795, 5.445, 9.116], [4.571, 9.795, 6.587], [0.834, 3.61, 0.65], [3.262, 4.235, 2.488], [9.119, 4.802, 0.305]], "Hf": [[5.591, 6.678, 5.125], [6.191, 0.734, 3.969], [7.933, 3.495, 5.154], [8.083, 6.976, 3.127], [0.286, 8.406, 3.273], [4.711, 7.185, 1.953], [10.122, 10.666, 9.182], [2.221, 8.854, 10.348], [10.348, 6.128, 6.253], [7.044, 6.949, 10.462], [3.042, 3.45, 5.801], [2.464, 6.666, 4.871], [4.26, 1.235, 0.751], [7.379, 4.98, 7.856]], "O": [[2.86, 10.252, 6.747], [4.788, 10.469, 5.006], [1.199, 4.942, 5.341], [10.697, 2.068, 1.1], [8.833, 7.024, 7.197], [0.847, 10.406, 10.642], [8.975, 9.426, 8.265], [8.178, 3.307, 0.83], [6.355, 3.92, 9.189], [6.105, 6.459, 8.555], [1.078, 8.226, 1.425], [5.304, 10.615, 7.97], [0.583, 0.747, 7.745], [8.986, 0.316, 0.268], [3.164, 5.758, 1.49], [0.835, 8.949, 8.612], [9.89, 6.792, 4.324], [1.33, 6.485, 3.16], [9.061, 1.694, 8.983], [1.651, 3.632, 2.281], [3.424, 10.603, 10.027], [4.514, 3.284, 1.568], [3.574, 4.723, 4.165], [0.519, 10.527, 2.95], [1.415, 6.817, 10.214], [6.09, 5.986, 3.256], [1.893, 8.847, 4.554], [1.22, 7.389, 6.427], [1.861, 3.153, 7.419], [3.9, 6.292, 6.305], [10.186, 3.644, 10.067], [3.452, 5.72, 8.699], [8.693, 8.219, 10.689], [3.719, 8.523, 0.947], [7.426, 2.958, 7.026], [5.984, 0.364, 10.673], [6.486, 2.722, 3.948], [6.314, 8.753, 10.028], [4.398, 2.464, 6.894], [6.647, 5.177, 5.95], [9.105, 8.71, 2.702], [8.509, 5.682, 9.549], [8.425, 4.812, 3.65], [5.597, 5.821, 0.627], [10.705, 5.206, 1.223], [7.566, 0.231, 2.614], [7.213, 7.818, 4.739], [4.82, 0.466, 2.541], [2.505, 0.971, 1.67], [0.34, 5.495, 8.148], [9.589, 2.519, 4.482], [2.516, 1.972, 4.724], [10.096, 9.562, 5.423], [4.09, 7.484, 3.87], [5.433, 8.241, 6.648], [2.061, 4.061, 10.215], [6.614, 8.062, 1.776], [4.264, 2.275, 9.687], [7.586, 0.205, 5.366], [8.1, 5.89, 1.318], [3.817, 8.407, 8.88], [9.285, 4.433, 6.548]], "Y": [[6.661, 4.17, 2.148], [2.907, 0.109, 3.751], [4.377, 4.417, 10.147], [7.869, 9.017, 6.466], [10.481, 3.107, 7.894], [9.977, 7.432, 9.129], [2.881, 1.318, 8.165], [9.339, 0.374, 3.986], [10.721, 4.407, 3.533], [6.165, 1.915, 8.38]], "Zr": [[7.513, 9.794, 0.847], [1.033, 9.438, 6.597]]}}, "structure_relaxed_by_dft": {"cubic_cell_side_angstrom": 10.716, "positions_angstrom": {"Al": [[4.457, 7.011, 7.94], [4.967, 9.735, 9.528], [9.182, 2.117, 0.038], [0.837, 0.591, 1.414], [1.432, 6.441, 1.319], [1.795, 5.418, 9.102], [4.568, 9.786, 6.595], [0.832, 3.601, 0.65], [3.256, 4.234, 2.486], [9.107, 4.791, 0.302]], "Hf": [[5.571, 6.674, 5.108], [6.175, 0.734, 3.98], [7.901, 3.499, 5.146], [8.07, 6.957, 3.121], [0.27, 8.403, 3.27], [4.703, 7.176, 1.95], [10.107, 10.643, 9.187], [2.22, 8.853, 10.338], [10.335, 6.116, 6.247], [7.037, 6.937, 10.441], [3.042, 3.463, 5.795], [2.446, 6.681, 4.868], [4.254, 1.238, 0.755], [7.39, 4.986, 7.834]], "O": [[2.855, 10.229, 6.751], [4.781, 10.439, 5.005], [1.189, 4.945, 5.333], [10.67, 2.071, 1.129], [8.791, 6.975, 7.199], [0.849, 10.415, 10.634], [9.014, 9.395, 8.21], [8.166, 3.301, 0.845], [6.387, 3.922, 9.204], [6.093, 6.439, 8.548], [1.097, 8.233, 1.421], [5.284, 10.623, 7.975], [0.569, 0.757, 7.746], [8.987, 0.313, 0.274], [3.156, 5.763, 1.496], [0.847, 8.944, 8.623], [9.867, 6.801, 4.327], [1.312, 6.483, 3.157], [9.004, 1.675, 8.974], [1.646, 3.637, 2.28], [3.42, 10.599, 10.023], [4.501, 3.287, 1.563], [3.576, 4.735, 4.159], [0.516, 10.515, 2.953], [1.423, 6.794, 10.204], [6.079, 5.983, 3.243], [1.88, 8.825, 4.561], [1.199, 7.389, 6.441], [1.856, 3.154, 7.404], [3.887, 6.301, 6.294], [10.169, 3.614, 10.056], [3.447, 5.708, 8.678], [8.698, 8.214, 10.656], [3.744, 8.533, 0.937], [7.424, 2.971, 7.025], [5.981, 0.354, 10.682], [6.459, 2.724, 3.938], [6.326, 8.746, 10.004], [4.405, 2.489, 6.881], [6.652, 5.182, 5.929], [9.087, 8.694, 2.66], [8.51, 5.667, 9.54], [8.405, 4.818, 3.644], [5.591, 5.815, 0.625], [10.692, 5.201, 1.208], [7.546, 0.219, 2.625], [7.188, 7.824, 4.717], [4.806, 0.48, 2.549], [2.498, 0.978, 1.668], [0.337, 5.474, 8.135], [9.564, 2.525, 4.469], [2.514, 1.964, 4.728], [10.083, 9.537, 5.382], [4.079, 7.489, 3.861], [5.425, 8.229, 6.651], [2.062, 4.027, 10.194], [6.61, 8.041, 1.76], [4.297, 2.269, 9.675], [7.586, 0.226, 5.374], [8.094, 5.889, 1.31], [3.818, 8.399, 8.88], [9.278, 4.42, 6.52]], "Y": [[6.64, 4.165, 2.137], [2.907, 0.097, 3.747], [4.394, 4.411, 10.12], [7.871, 8.997, 6.439], [10.457, 3.072, 7.858], [9.985, 7.406, 9.12], [2.918, 1.338, 8.15], [9.324, 0.388, 3.971], [10.699, 4.386, 3.528], [6.237, 1.898, 8.432]], "Zr": [[7.515, 9.765, 0.861], [1.018, 9.442, 6.599]]}}, "run_times": ["melt and quench on the learned potential PET-MAD-S 1.6 (with VASP's single points, to correct its pressure), 6 runs (98 to 101 atoms): 3,871 to 8,165 s each on 4 vCPUs (AMD EPYC, Intel Xeon).", "r²SCAN+rVV10 relaxation in VASP, 6 runs (98 to 101 atoms): 245 to 1,233 s each on 16 vCPUs (AMD EPYC, Intel Xeon).", "r²SCAN response to a field in VASP, 4 runs (98 to 101 atoms): 1,308 to 1,994 s each on 16 vCPUs (AMD EPYC, Intel Xeon).", "r²SCAN+rVV10 force constants in VASP, 4 runs (98 to 101 atoms): 486 to 1,108 s each on 16 vCPUs (AMD EPYC, Intel Xeon).", "r²SCAN+rVV10 elastic constants in VASP, 6 runs (98 to 101 atoms): 855 to 1,804 s each on 16 vCPUs (AMD EPYC, Intel Xeon).", "HSE06 levels in VASP, 4 runs (98 to 101 atoms): 182 to 330 s each on 16 vCPUs (AMD EPYC, Intel Xeon).", "r²SCAN optical spectrum in VASP, 4 runs (98 to 101 atoms): 475 to 1,458 s each on 16 vCPUs (AMD EPYC, Intel Xeon)."]}